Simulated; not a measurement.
{"formula": "Li4GaRhO6", "space_group": "C2", "property": "Bader charges", "method": {"name": "r²SCAN, with Bader's analysis of the density", "program": "our DFT code", "known_error": "In our tests on over 100 crystals, our DFT code's and VASP's mean charges of an element differed by 0.01 e in the median, and by about 0.3 e at most, in perchlorates, where our DFT code's match a calculation with all the electrons."}, "notes": ["A Bader charge is not an oxidation state: in a salt it's usually smaller, and in an alloy it also counts how the atoms share the space.", "Our own script averages the atoms' charges, and gives any maximum of the density on a bond between two like atoms of a non-metal or metalloid to those atoms.", "Electrons between the atoms, as in an electride, count as an atom's unless the density has a maximum there.", "The remaining notes are on the crystal's structure and ground state.", "Without a U, r²SCAN can turn an insulating oxide or halide with moments into a metal.", "r²SCAN can give a metal moments that are too large, or that the real one lacks, and can choose the wrong order."], "caution": "The crystal's structure or ground state is in some doubt; see the notes after the results.", "values": {"mean_charges_e": {"Li": 0.9, "Ga": 1.96, "Rh": 1.76, "O": -1.22}, "mean_basin_volumes_Å3": {"Li": 2.9, "Ga": 6.8, "Rh": 10.0, "O": 12.8}}, "structure": {"cell": {"a": 5.064, "b": 8.75, "c": 5.052, "beta": 109.75}, "sites": [["Li", "2a", 0, 0, 0], ["Li", "2a", 0, 0.3202, 0], ["Li", "2a", 0, 0.6677, 0], ["Li", "2b", 0, 0.1621, 0.5], ["Ga", "2b", 0, 0.495, 0.5], ["Rh", "2b", 0, 0.8292, 0.5], ["O", "4c", 0.2254, 0.6628, 0.7327], ["O", "4c", 0.245, 0.8367, 0.2702], ["O", "4c", 0.2494, 0.4841, 0.2692]], "relaxed_in": "r²SCAN", "starting_structure": "a calculated one from the Open Quantum Materials Database"}, "ground_state": {"method": "r²SCAN", "program": "our DFT code", "energy_above_hull_meV_per_atom": 23, "magnetic_order": "ferromagnetic", "kind_of_order_is_decided_in_this_method": false}, "notes_on_the_results": {"notes": ["The remaining notes are on the crystal's structure and ground state.", "The magnetic order is undecided, since the lowest states are too close to rank with confidence.", "The ground state leaves out spin–orbit coupling, which is strong on Rh, and can change or remove the moments, and with them the order and any gap."]}, "run_times": {"this_property": ["Our DFT code, r²SCAN single point with Bader charges (12 atoms, 10×10×10 k-mesh, spin-polarised): 1.7 min on 16 vCPUs (Intel Xeon)."]}}